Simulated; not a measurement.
{"formula": "Fr2CuAmCl6", "space_group": "Fm-3m", "property": "magnetic ordering temperature, exchange couplings and magnons", "method": {"name": "r²SCAN linear response, with a classical Monte Carlo", "program": "The DFT code and UppASD 6.0.2", "known_error": "Our tests had too few crystals with such spins to give its error, but a weak ferromagnet's temperature can be over ten times too high."}, "notes": ["These values belong to the calculated collinear order, which may well not be the real one, and another order would have others.", "The spins are turned slightly, with all the electrons free to relax, and the energy is mapped on E = −Σ J e·e over pairs of unit vectors, so a positive J favours parallel spins.", "The response is on a k-mesh of 343 points, with 112 empty bands and a smearing of 0.1 eV.", "The Curie–Weiss temperature is much rougher than an ordering temperature, and can have the wrong sign where couplings compete.", "The remaining notes are on the crystal's structure and ground state.", "Nearly all the compounds of Am and Fr from which the hull is built are copies of like elements' compounds, so a missing competing phase is likelier than usual.", "r²SCAN binds monovalent Cu in halides too weakly against divalent Cu and the metal, by 0.3 to 0.5 eV for each Cu atom in our tests against measurement. So it makes the real CuCl, CuBr and CuI unstable, and halides with less Cu too stable.", "A partly filled 5f shell has several states in r²SCAN, and a calculation can end in one that is up to 0.1 eV per atom above the lowest, with another gap and another ranking of the magnetic orders. In our tests, r²SCAN's volumes for metals with moments on americium ran from 4 to 15% too large. In our tests against measurement, r²SCAN bound trivalent americium too weakly, by about 0.8 eV for each Am atom, and tetravalent by 0.4. So it can make americium divalent where it really isn't.", "The ground state's moments on americium are the spins alone, without the orbital moments that spin–orbit coupling brings. In trivalent americium, the usual kind, the orbital moment cancels the spin, so americium may really have no moment.", "DFT can miss strong correlation in the 5f bands of americium, so the real states at the Fermi level may be quite different.", "Without a U, r²SCAN+rVV10 can turn an insulating oxide or halide with moments into a metal.", "r²SCAN+rVV10 can give a metal moments that are too large, or that the real one lacks, and can choose the wrong order."], "caution": "Some of these results are doubtful; see the notes after them.", "structure": {"cell": {"a": 10.482}, "sites": [["Fr", "8c", 0.25, 0.25, 0.25], ["Cu", "4a", 0, 0, 0], ["Am", "4b", 0.5, 0.5, 0.5], ["Cl", "24e", 0.2395, 0, 0]], "relaxed_in": "r²SCAN+rVV10", "starting_structure": "a guess, made by putting other elements into another crystal's structure, with its cell estimated from like compounds, by learned potentials and a fit to DFT's volumes"}, "values": {"curie_temperature_K": null}, "ground_state": {"method": "r²SCAN+rVV10", "program": "dft", "energy_above_hull_meV_per_atom": 1, "magnetic_order": "ferromagnetic"}, "notes_on_the_results": {"notes": ["Because of the f moments of Am, none of the figures below is given as a value.", "An oxide or a halide without a gap is often a false metal, whose couplings can be far from the real crystal's.", "In this calculation it is a metal. Its spins are Am 6.00 μB, with what they induce around them. The moment on Cu (0.22 μB) counts as induced, and not as a spin. Spin–orbit coupling is left out, and the functional describes the f moments of Am badly, so what follows may be far from the truth.", "The chief couplings in meV, each with the first atom's number of such neighbours: Am–Am +2.37 (6 at 7.41 Å), +1.64 (6 at 7.41 Å), +1.13 (6 at 10.48 Å).", "All of one atom's couplings add up to: Am +27.3 meV. The model fades them out between 7 and 14 Å, and each sum is of the faded ones, though the chief couplings are given whole. Pairs that the crystal's symmetry relates have different couplings in this order, which no Heisenberg model on a rigid lattice would give. One cause may be that the order strains the cell, so that the pairs' lengths differ from those listed by up to 0.02 Å. The couplings are therefore averaged for all but the magnons, and then add up to: Am +27.3 meV.", "In the model this order is stable against every small turn, so no spiral, canting or other order lies lower.", "In a classical Monte Carlo (UppASD) it orders at 87 K, against 106 K in mean field. The Curie–Weiss temperature is +106 K.", "Magnons, by UppASD's linear spin-wave theory without anisotropy: their band is 12 meV wide, and the stiffness D of ħω = Dq² is 93 meV Å², the geometric mean of three principal values that run from 88 to 110. That is an exchange stiffness A of 0.78 pJ/m. The higher magnons would be broadened by the electrons' spin flips.", "The remaining notes are on the crystal's structure and ground state.", "A distortion to a lower symmetry strains the crystal by up to 0.6% and shifts atoms by up to 0.02 Å, which is averaged out in the structure that is given."]}, "run_times": {"this_property": ["r²SCAN single point (10 atoms, 4×4×4 k-mesh, spin-polarised, light settings): 15 s on 4 vCPUs (AMD EPYC).", "r²SCAN single point with exchange couplings (10 atoms, 7×7×7 k-mesh, spin-polarised): 6.1 min on 16 vCPUs (Intel Xeon).", "UppASD, classical Heisenberg Monte Carlo temperature scan with the model's ground state and spin waves (1 spin and 21 couplings per cell, supercells of some thousands of spins): 16 s on 16 vCPUs (Intel Xeon).", "Together these used 1.7 vCPU-hours."]}}